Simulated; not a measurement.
{"formula": "CrP4O11", "space_group": "P2_1/c", "property": "refractive index and optical absorption", "method": {"name": "r²SCAN+U by independent particles, moved to HSE06's gap, without excitons, local fields, phonons or spin–orbit coupling", "program": "dft", "known_error": "We have no test on magnets, and in our tests on 54 other crystals with direct gaps over 1.2 eV, it missed the refractive index measured below the gap by 3% on average."}, "notes": ["In a magnet one shift for all transitions is crude, and those within an ion's own shell, which colour many such crystals, are missing.", "The onsets share the error of HSE06's gap. In our tests on 44 magnetic insulators of 3d metals, HSE06 missed the measured gap, mostly an edge of absorption, by 0.7 eV on average, and was usually too wide.", "Coordinates of k are in the reciprocal axes of the conventional cell.", "The remaining notes are on the crystal's structure and ground state.", "In our tests on oxides, the gap in r²SCAN with a U missed measured ones by 0.5 eV on average, and was about as often too wide as too narrow.", "r²SCAN+U can choose the wrong magnetic order, or give one to a crystal that really has none."], "caution": "The crystal's structure or ground state is in some doubt; see the notes after the results.", "values": {"refractive_index_at_long_wavelengths": 1.57, "electronic_permittivity": 2.47, "refractive_index_at_589_nm": 1.58, "refractive_index_at_589_nm_by_polarisation": {"along b": 1.56, "at 17° from c": 1.59, "at 33° from a": 1.6}, "birefringence_at_long_wavelengths": 0.039, "birefringence_at_589_nm": 0.041, "abbe_number": 70, "onset_of_direct_absorption_at_1_per_μm_eV": 4.01, "onset_above_band_gap_eV": 0.03, "onset_of_direct_absorption_at_10_per_μm_eV": 8.65, "direct_absorption_at_589_nm_per_μm": 0, "efficiency_of_an_ideal_solar_cell_0.5_μm_thick_by_direct_absorption_percent": 0.0}, "structure": {"cell": {"a": 5.161, "b": 22.905, "c": 7.439, "beta": 106.48}, "sites": [["Cr", "4e", 0.0327, 0.1202, 0.3638], ["P", "4e", 0.3383, 0.0743, 0.8216], ["P", "4e", 0.2669, 0.6811, 0.5926], ["P", "4e", 0.421, 0.7014, 1.0018], ["P", "4e", 0.477, 0.0426, 0.2202], ["O", "4e", 0.087, 0.0834, 0.6746], ["O", "4e", 0.0113, 0.6687, 0.4533], ["O", "4e", 0.271, 0.6756, 0.1245], ["O", "4e", 0.3372, 0.0643, 0.3542], ["O", "4e", 0.2846, 0.0563, 1.0113], ["O", "4e", 0.2297, 0.699, 0.7877], ["O", "4e", 0.242, 0.5595, 0.2701], ["O", "4e", 0.3059, 0.1811, 0.4952], ["O", "4e", 0.5267, 0.1291, 0.8678], ["O", "4e", 0.4597, 0.5277, 0.7186], ["O", "4e", 0.4486, 0.7295, 0.5394]], "relaxed_in": "r²SCAN+U (U = 1 eV on Cr)", "starting_structure": "a calculated one from the Materials Project"}, "ground_state": {"method": "r²SCAN+U", "program": "dft", "energy_above_hull_meV_per_atom": 67, "magnetic_order": "ferromagnetic", "kind_of_order_is_decided_in_this_method": false}, "notes_on_the_results": {"notes": ["Every transition is moved up by 1.63 eV, which makes the least direct gap 3.98 eV, as in HSE06. That is also its band gap.", "The transition across r²SCAN+U's least direct gap, at the zone-boundary point k = (0.5, 0, −0.5), is forbidden or nearly so: its Kane energy 2|p|²/m is under 0.01 eV. No transition at that point up to 3.0 eV higher has a mean Kane energy of 1 eV.", "Some polarisation reaches 1 per μm at 3.98 eV, and each has done so by 6.03 eV. But they don't all reach it at once until 7.05 eV.", "The remaining notes are on the crystal's structure and ground state.", "The crystal's relaxation moved far from the starting structure.", "The magnetic order is undecided, since the lowest states are too close to rank with confidence."]}, "run_times": {"this_property": ["HSE06 single point with band energies (64 atoms, 12 k-points, bands at 7 k-points, spin-polarised): 2.5 min on 32 vCPUs (AMD EPYC).", "r²SCAN+U single point with independent-particle optics (64 atoms, 48 k-points, 24-point k-mesh for the optics, 411 bands, k·p interpolation between the k-points, spin-polarised): 4.4 min on 16 vCPUs (Intel Xeon).", "r²SCAN+U single point with independent-particle optics (64 atoms, 48 k-points, 1 k-point for the optics, 109 empty bands, spin-polarised): 5.4 min on 16 vCPUs (Intel Xeon).", "Together these used 3.9 vCPU-hours."]}}